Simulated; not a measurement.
{"formula": "Li2Al2Si3O10·2H2O", "space_group": "Fdd2", "property": "band gap under pressure", "method": {"name": "r²SCAN, from cells of slightly less and more volume with the shape and atoms relaxed, at 0 K", "program": "dft", "known_error": "In our tests of r²SCAN on nine mostly stiff crystals without moments, the gap's dE/d ln V was on average 1.0 eV from the measured one and its dE/dP 7 meV per GPa, though a soft crystal's error per GPa can be many times that."}, "notes": ["The remaining notes are on the crystal's structure and ground state.", "The gap in r²SCAN is typically 20 to 30% too narrow, by our tests."], "values": {"gap_slope_with_pressure_meV_per_GPa": 104, "gap_slope_with_log_volume_eV": -4.4, "least_direct_gap_slope_with_log_volume_eV": -4.4, "hydrostatic_bulk_modulus_GPa": 42.3}, "structure": {"cell": {"a": 17.453, "b": 18.71, "c": 6.459}, "sites": [["Li", "16b", 0.0294, 0.2051, 0], ["Al", "16b", 0.0362, 0.4074, 0.266], ["H", "16b", 0.0311, 0.3473, 0.8466], ["H", "16b", 0.0908, 0.3043, 0.7181], ["Si", "8a", 0, 0, 0.3795], ["Si", "16b", 0.1035, 0.0334, 0.0099], ["O", "16b", 0.0083, 0.428, 0.0146], ["O", "16b", 0.0387, 0.3028, 0.7694], ["O", "16b", 0.0428, 0.0929, 0.9316], ["O", "16b", 0.0628, 0.3182, 0.2852], ["O", "16b", 0.0771, 0.0054, 0.2387], ["O", "16b", 0.1082, 0.4663, 0.3507]], "relaxed_in": "r²SCAN", "starting_structure": "a calculated one from the Open Quantum Materials Database"}, "ground_state": {"method": "r²SCAN", "program": "dft", "energy_above_hull_meV_per_atom": 16, "band_gap_eV": 5.55, "magnetic_order": "none"}, "notes_on_the_results": {"notes": ["With 2% less and more volume (steps of 0.02 in ln V), and the shape and atoms relaxed, the pressure changes by +0.86 and −0.83 GPa, which is a bulk modulus of 42.3 GPa. Each 1% of volume changes a by 0.54%, b by 0.23% and c by 0.23%.", "The r²SCAN gap changes by +91 meV when squeezed and by −85 meV when stretched, so dE/d ln V is −4.40 eV and dE/dP is 104.1 meV per GPa.", "The gap stays direct, so the least direct gap has nearly the same slope."]}, "run_times": {"this_property": ["r²SCAN relaxation in a fixed cell, 6 runs (46 atoms, 81 k-points): from 22 s (1 step) to 54 s (7 steps) on 16 vCPUs (AMD EPYC), summing to 4.5 min.", "r²SCAN single point with band energies, 3 runs (46 atoms, 24 k-points, bands at 36 k-points): 20 to 25 s each on 16 vCPUs (AMD EPYC), summing to 66 s.", "Together these used 90 vCPU-minutes."]}}